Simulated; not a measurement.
{"formula": "Hf2CrRh", "space_group": "P4/mmm", "property": "plasma frequency and Fermi velocity", "method": {"name": "r²SCAN", "program": "The DFT code and BoltzTraP2 26.3.1", "known_error": "In our tests on 28 metals, its plasma frequencies missed the measured ones by 13% in the median and were mostly too high, most of all in the magnets Fe and FeSn, at 1.7 and 2.6 times the measured."}, "notes": ["BoltzTraP2 interpolated the bands from 264 irreducible k-points. The sums over the Fermi surface are at 300 K, without spin–orbit coupling. The plasma frequency is Drude's, unscreened. All electrons are taken to have one mean free path λ, which isn't calculated. Correlations that make electrons heavier are left out.", "These are the figures of the magnetic order that is given, and can change much with that order.", "The remaining notes are on the crystal's structure and ground state.", "r²SCAN puts the magnetic metals Cr, Fe and Co too low in energy beside many of their compounds, so one that has been made can seem unstable, most of all where that element is among its competing phases.", "r²SCAN can give a metal moments that are too large, or that the real one lacks, and can choose the wrong order."], "caution": "The crystal's structure or ground state is in some doubt; see the notes after the results.", "structure": {"cell": {"a": 3.222, "c": 6.516}, "sites": [["Hf", "2g", 0, 0, 0.2473], ["Cr", "1c", 0.5, 0.5, 0], ["Rh", "1d", 0.5, 0.5, 0.5]], "relaxed_in": "r²SCAN", "starting_structure": "a calculated one from the Alexandria database"}, "values": {"plasma_frequency_eV": 3.75, "rms_fermi_velocity_1e5_m_per_s": 4.34, "resistivity_times_mean_free_path_1e-16_ohm_m2": 16.2, "lowest_plasma_frequency_eV": 2.72, "highest_plasma_frequency_eV": 4.17, "resistivity_times_mean_free_path_along_best_axis_1e-16_ohm_m2": 13.1, "resistivity_times_mean_free_path_along_worst_axis_1e-16_ohm_m2": 30.6, "spin_polarisation_of_current_percent": -19}, "ground_state": {"method": "r²SCAN", "program": "dft", "energy_above_hull_meV_per_atom": 45, "magnetic_order": "ferromagnetic", "kind_of_order_is_decided_in_this_method": false}, "notes_on_the_results": {"notes": ["The plasma frequency is 4.17 eV in the ab plane and 2.72 along c, with a root mean square of 3.75.", "The resistivity times λ is 13.1 × 10⁻¹⁶ Ω m² in the ab plane and 30.6 along c, with a harmonic mean of 16.2.", "The mean plasma frequency is 2.38 eV for the majority spin and 2.90 eV for the minority spin, which add in squares. In these sums the two spins have 0.12 and 0.36 states per eV and atom, with root-mean-square velocities of 5.44 and 3.89 × 10⁵ m/s. With one relaxation time, the current's spin polarisation is 19%, in favour of the minority spin.", "The remaining notes are on the crystal's structure and ground state.", "The magnetic order is undecided, since the lowest states are too close to rank with confidence."]}, "run_times": {"this_property": ["r²SCAN single point with band energies, 3 runs (4 atoms, 3,468 k-points, spin-polarised): from 17 s (bands at 320 k-points) to 21 s (bands at 264 k-points) on 16 vCPUs, summing to 57 s.", "BoltzTraP2, band interpolation and Boltzmann transport, 2 runs (4 atoms, 10 bands): 13 s (108 irreducible k-points) and 13 s (264 irreducible k-points) on 4 vCPUs (AMD EPYC).", "Together these used 17 vCPU-minutes."]}}